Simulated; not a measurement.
{"formula": "Sc3FeSn3", "space_group": "C2/m", "property": "relaxed structure and formation energy", "method": {"name": "r²SCAN", "program": "dft", "known_error": "On magnetic metals in our tests, it missed measured formation enthalpies by 0.08 eV per atom and volumes by 2% on average. Its competing phases and elements may have used any of our builds. Put on one zero, their energies agreed within 0.13 meV per atom in nine of ten, but about one magnetic run in fifty ended in another state."}, "notes": ["The values with spin–orbit coupling rest on a further run, with no atom moved and the spins started along c. All the others leave it out.", "The hull is built from a list of measured and predicted phases of these elements, in the same method. Most of those were relaxed by a learned potential and then loosely by DFT, which in a few left the potential's cell as it was.", "In our tests the cohesive energies of 22 transition metals missed by 0.4 eV per atom on average, and a compound carries its elements' errors in proportion.", "The states at the Fermi level are averaged over about 0.1 eV.", "A label such as Sc1 counts that element's sites, in the structure's order.", "The formation energy is relative to hcp Sc (ferromagnetic in r²SCAN, unlike the real metal; the moments lower that metal by about 40 meV per Sc atom), ferromagnetic bcc Fe and grey Sn.", "Our list of phases has no other structure of this formula, so none was compared.", "r²SCAN puts the magnetic metals Cr, Fe and Co too low in energy beside many of their compounds, so one that has been made can seem unstable, most of all where that element is among its competing phases. In our tests, the formation energies of CoSb, Co₂P, Zr₂Co, HfCo₂, FeGe, FeSi and Cr₃Si lay about 0.1 to 0.2 eV per atom above measured ones, but those of Pt's alloys with Cr or Fe (CrPt₃, FePt, FePt₃ and Fe₃Pt) lay about as far below. r²SCAN puts grey tin, the reference for Sn, about 0.1 eV per atom too far below white tin, the metal (against the real difference in Mehl et al., arXiv:2010.07168). So a metal's formation energy can be about 0.1 eV too high for each Sn atom, as our fit to measured intermetallics also finds, with a wide scatter. That changes its energy above the hull only where elemental Sn is a competing phase.", "r²SCAN can give a metal moments that are too large, or that the real one lacks, and can choose the wrong order."], "caution": "Some of these results are doubtful; see the notes after them.", "values": {"formation_energy_eV_per_atom": -0.487, "energy_above_hull_meV_per_atom": 109, "cohesive_energy_eV_per_atom": 4.28, "band_gap_eV": 0.0, "states_at_fermi_level_per_eV_per_atom": 0.54, "unenhanced_sommerfeld_coefficient_mJ_per_K2_per_mol_of_atoms": 1.27, "density_g_per_cm3": 5.89, "volume_Å3_per_atom": 22.04, "magnetic_order": "antiferromagnetic", "kind_of_order_is_decided_in_this_method": false, "net_moment_μB_per_formula_unit": 0.0, "formation_energy_with_spin_orbit_eV_per_atom": -0.488, "band_gap_with_spin_orbit_eV": 0.0, "states_at_fermi_level_with_spin_orbit_per_eV_per_atom": 0.54, "dimensions_of_bonding": 3, "is_polar": false, "nearest_neighbours_Å": {"Fe–Sn": 2.54, "Sc–Fe": 2.9, "Sc–Sn": 2.91}, "neighbours": {"Sc1": "4 Fe (2 at 2.90, 1 at 3.19 and 1 at 3.45 Å), 7 Sn (2 at 2.97, 4 at 3.14 and 1 at 3.30 Å) and 2 Sc at 3.58 and 3.60 Å", "Sc2": "7 Sn at 2.91 to 3.28 Å and 2 Sc at 3.42 and 3.43 Å", "Sc3": "6 Sn at 2.93 to 3.17 Å, 2 Fe at 3.36 Å and 2 Sc at 3.42 and 3.60 Å", "Fe": "4 Sn (2 at 2.54 and 2 at 2.63 Å), 6 Sc at 2.90 to 3.45 Å and 2 Fe at 3.35 Å", "Sn1": "3 Fe (2 at 2.54 and 1 at 2.63 Å), 1 Sn at 2.89 Å and 6 Sc (1 at 2.93, 4 at 3.14 and 1 at 3.30 Å)", "Sn2": "7 Sc at 2.91 to 3.28 Å and 2 Sn at 2.95 and 3.04 Å", "Sn3": "1 Fe at 2.63 Å, 1 Sn at 2.95 Å and 7 Sc at 2.97 to 3.17 Å"}, "lowest_mixture_of_other_formulas": [{"formula": "ScSn", "space_group": "I4_1/amd", "share_of_atoms": 0.857, "formation_energy_eV_per_atom": -0.695, "structure_is_by_analogy": true}, {"formula": "Fe", "share_of_atoms": 0.143}], "energy_above_that_mixture_meV_per_atom": 109}, "structure": {"cell": {"a": 10.774, "b": 4.285, "c": 14.131, "beta": 108.95}, "sites": [["Sc", "4i", 0.0396, 0, 0.3865], ["Sc", "4i", 0.087, 0, 0.9177], ["Sc", "4i", 0.2379, 0, 0.2248], ["Fe", "4i", 0.2721, 0, 0.595], ["Sn", "4i", 0.3619, 0, 0.4429], ["Sn", "4i", 0.3606, 0, 0.927], ["Sn", "4i", 0.4725, 0, 0.762]], "relaxed_in": "r²SCAN", "before_relaxation": {"source": "a guess, made by putting other elements into a known structure and scaling its cell", "space_group": "C2/m", "cell": {"a": 10.692, "b": 4.266, "c": 13.866, "beta": 110.45}, "sites": [["Sc", "4i", 0.0266, 0, 0.3811], ["Sc", "4i", 0.0966, 0, 0.9192], ["Sc", "4i", 0.242, 0, 0.2293], ["Fe", "4i", 0.2568, 0, 0.5877], ["Sn", "4i", 0.3617, 0, 0.4512], ["Sn", "4i", 0.3715, 0, 0.9254], ["Sn", "4i", 0.459, 0, 0.7586]]}}, "notes_on_the_results": {"notes": ["DFT reaches this structure both by itself and after a learned potential has taken the relaxation's first steps. No distortion of lower symmetry was looked for, except any that an order of spins or orbitals brings, so the crystal may be unstable against one.", "The magnetic order is undecided, since the lowest states are too close to rank with confidence."]}, "run_times": {"relaxation_and_ground_state": ["The learned potential PET-OMat, first guess at the structure, which DFT may not use (14 atoms): 10 s on 4 vCPUs (Intel Xeon).", "r²SCAN single point, 2 runs (14 atoms, 36 k-points, spin-polarised): 29 to 36 s each on 4 vCPUs (Intel Xeon).", "r²SCAN single point, 62 runs: from 7 s (14 atoms, 144 k-points, light settings) to 3.5 min (28 atoms, 192 k-points, spin-polarised) on 16 vCPUs (Intel Xeon), summing to 65 min.", "r²SCAN relaxation, 13 runs (spin-polarised): from 29 s (14 atoms, 64 k-points, 6 steps) to 6.5 min (28 atoms, 80 k-points, 5 steps) on 16 vCPUs (Intel Xeon), summing to 26 min.", "r²SCAN single point with band energies (14 atoms, 324 k-points, bands at 392 k-points, spin-polarised): 5.9 min on 16 vCPUs (Intel Xeon).", "r²SCAN single point with density of states (14 atoms, 60 k-points, 480-point k-mesh for the density of states, spin-polarised): 2.1 min on 16 vCPUs (Intel Xeon).", "r²SCAN+SOC single point with density of states (14 atoms, 60 k-points, 480-point k-mesh for the density of states): 5.4 min on 16 vCPUs (Intel Xeon).", "Together these used 28 vCPU-hours."]}}